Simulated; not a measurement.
{"formula": "K2AgP", "space_group": "Cmcm", "property": "lattice thermal conductivity", "of": {"temperature_K": 300}, "method": {"name": "the phonons' Boltzmann equation with three-phonon, four-phonon and isotope scattering, and wave-like tunnelling between branches, on forces from r²SCAN+rVV10", "program": "The DFT code, phono3py 4.13 and FourPhonon 1.3, with our own scripts for the force constants", "known_error": "In our test of r²SCAN near 300 K on 44 crystals that are bonded in three dimensions, it lay typically 13% above single crystals' measured values and 50% above polycrystals', and one in ten was off by a factor of 2."}, "notes": ["The conductivity is a mean over directions, for the perfect lattice as it is at 0 K, whether or not that survives to this temperature.", "The force constants were fitted to the forces in 140 randomly displaced supercells, with Born charges found by perturbation theory with r²SCAN.", "The strongest bonds set the cubic forces' share, which says little of a loosely held atom.", "The carriers' medians are weighted by the heat that each mode carries, and that of the free path needn't be the product of the other two. These medians follow whichever modes still carry the heat, so more scattering can raise them.", "Branches are counted from the lowest at each wavevector.", "The phonons' mesh has 1,386 wavevectors, and a listed mode's share of the heat is that of all its equivalent wavevectors together. The modes nearest Γ also stand for the longer waves that the mesh misses, so their shares, and those of the lowest frequencies, depend on the mesh.", "Tunnelling between branches is in the conductivity, and is left out of the shares of the heat and of the medians.", "Wavevectors q are in the reciprocal axes of the conventional cell.", "The remaining notes are on the crystal's structure and ground state.", "The gap in r²SCAN+rVV10 is typically 20 to 30% too narrow, by our tests."], "values": {"conductivity_W_per_m_K": 1.9, "conductivity_by_axis_W_per_m_K": {"a": 1.8, "b": 1.7, "c": 2.3}, "isotopically_pure_conductivity_W_per_m_K": 1.9, "conductivity_in_100_nm_grains_W_per_m_K": 1.6, "conductivity_by_axis_within_one_100_nm_grain_W_per_m_K": {"a": 1.5, "b": 1.3, "c": 2.0}, "frequency_below_which_heat_is_carried_in_100_nm_grains_cm-1": {"50%": 52, "90%": 119}, "percent_of_heat_by_the_lowest_three_branches_in_100_nm_grains": 66, "lattice_thermal_diffusivity_mm2_per_s": 1.3, "isochoric_heat_capacity_MJ_per_m3_K": 1.45, "heat_carriers": {"median_free_path_nm": 12, "median_speed_km_per_s": 1.9, "median_lifetime_ps": 6.1, "percent_of_heat_capacity_that_carries_half_the_heat": 2.5}, "frequency_below_which_heat_is_carried_cm-1": {"50%": 46, "90%": 111}, "percent_of_heat_by_frequency_cm-1": {"0 to 20": 14, "20 to 40": 28, "40 to 60": 24, "60 to 80": 12, "80 to 100": 9, "100 to 120": 6, "120 to 140": 3, "over 140": 5}, "percent_of_heat_by_branch": {"1": 23, "2": 24, "3": 24, "4": 2, "5": 2, "6": 2, "7 to 24": 22}, "modes_that_carry_the_most_heat": [{"branch": 2, "at": "q = (1/7, 1/9, 1/11)", "equivalent_wavevectors": 8, "frequency_cm-1": 21, "speed_km_per_s": 2.9, "lifetime_ps": 25, "percent_of_heat": 1.8}, {"branch": 3, "at": "q = (1/7, 0, 0)", "equivalent_wavevectors": 2, "frequency_cm-1": 20, "speed_km_per_s": 3.9, "lifetime_ps": 41, "percent_of_heat": 1.7}, {"branch": 3, "at": "q = (1/7, 1/9, 1/11)", "equivalent_wavevectors": 8, "frequency_cm-1": 32, "speed_km_per_s": 3.8, "lifetime_ps": 14, "percent_of_heat": 1.7}, {"branch": 3, "at": "q = (0, 1/9, 0)", "equivalent_wavevectors": 2, "frequency_cm-1": 19, "speed_km_per_s": 4.0, "lifetime_ps": 38, "percent_of_heat": 1.6}, {"branch": 3, "at": "q = (0, 1/9, 1/11)", "equivalent_wavevectors": 4, "frequency_cm-1": 30, "speed_km_per_s": 4.0, "lifetime_ps": 17, "percent_of_heat": 1.4}, {"branch": 3, "at": "q = (1/7, 1/9, 0)", "equivalent_wavevectors": 4, "frequency_cm-1": 24, "speed_km_per_s": 3.4, "lifetime_ps": 23, "percent_of_heat": 1.2}, {"branch": 3, "at": "q = (1/7, 0, 1/11)", "equivalent_wavevectors": 4, "frequency_cm-1": 24, "speed_km_per_s": 3.2, "lifetime_ps": 21, "percent_of_heat": 1.1}, {"branch": 2, "at": "q = (1/7, 1/9, 0)", "equivalent_wavevectors": 4, "frequency_cm-1": 17, "speed_km_per_s": 2.5, "lifetime_ps": 35, "percent_of_heat": 1.0}], "heat_capacity_weighted_anharmonic_linewidth_percent_of_frequency": 2.7, "cubic_forces_at_classical_thermal_displacements_percent_of_harmonic": 25, "four_phonon_percent_of_heat_carrying_phonons_scattering": 12, "tunnelling_percent_of_conductivity": 6}, "structure": {"cell": {"a": 9.729, "b": 7.679, "c": 5.873}, "sites": [["K", "8g", 0.1704, 0.3605, 0.25], ["Ag", "4a", 0, 0, 0], ["P", "4c", 0, 0.7458, 0.25]], "relaxed_in": "r²SCAN+rVV10", "starting_structure": "a measured one from the Crystallography Open Database"}, "ground_state": {"method": "r²SCAN+rVV10", "program": "dft", "energy_above_hull_meV_per_atom": 0, "magnetic_order": "none"}, "notes_on_the_results": {"notes": ["The conductivity would be 15% higher without four-phonon scattering, and 1% lower in the relaxation-time approximation.", "Our own correction for the longest sound waves, which phono3py's mesh samples poorly, gives 7% of the conductivity.", "The grains' walls are taken to scatter every phonon. The conductivity in grains includes 0.12 W/(m K) of tunnelling, which was calculated again with the walls' scattering added to the modes' widths. The values by axis within one grain include tunnelling.", "Tunnelling isn't calculated again for the mean values without four-phonon scattering and with one isotope of each element, but is held at 0.12 W/(m K).", "By the fitted force constants, the lowest optical mode at Γ is 71 cm⁻¹, moving the atoms mostly along a, with 100% of its kinetic energy on Ag; and the lowest mode of the waves that double the cell, at the zone-boundary point q = (1, 0, 0), is 43 cm⁻¹, moving the atoms mostly along c, with 75% of its kinetic energy on Ag and 15% on P. A mode can be low because its atoms are heavy, so these shares needn't show which atom is held most loosely.", "A separate calculation of its harmonic spectrum, by frozen waves, found no imaginary mode at its own wavevectors."]}, "run_times": {"this_property": ["Drawing of randomly displaced supercells: 1 s on 4 vCPUs (Intel Xeon).", "r²SCAN+rVV10 single point, 116 runs: from 8 s (40 atoms, 4 k-points) to 21 s (40 atoms, 12 k-points) on 16 vCPUs (AMD EPYC), summing to 23 min.", "r²SCAN+rVV10 single point, 28 runs: from 15 s (24 atoms, 2×2×2 k-mesh) to 24 s (32 atoms, 6 k-points) on 4 vCPUs (AMD EPYC), summing to 8.9 min.", "r²SCAN DFPT permittivity and Born charges with their ground state (8 atoms, 72 k-points, further k-points of its own for the field's response): 33 s on 16 vCPUs (AMD EPYC).", "phono3py and FourPhonon, phonon Boltzmann transport with three-phonon scattering and randomly sampled four-phonon processes, after a fit of force constants to given forces (8 atoms, 1,386 three-phonon q-points): 6.0 min on 16 vCPUs (AMD EPYC).", "Together these used 8.6 vCPU-hours."]}}